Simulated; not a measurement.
{"formula": "CuNiS2", "space_group": "P-4m2", "property": "altermagnetism and spin splitting", "method": {"name": "r²SCAN", "program": "dft", "known_error": "Its classing of a given order agreed with a second analysis for all 137 antiferromagnets in our tests, so it is as sure as the calculated order and structure."}, "notes": ["The remaining notes are on the crystal's structure and ground state.", "Without a U, r²SCAN can turn an insulating sulfide or selenide with moments into a metal, as r²SCAN did GaV₄S₈ in our tests, though most such metals had no gap in HSE06 either.", "r²SCAN can give a metal moments that are too large, or that the real one lacks, and can choose the wrong order."], "caution": "The crystal's structure or ground state is in some doubt; see the notes after the results.", "structure": {"cell": {"a": 3.628, "c": 5.108}, "sites": [["Cu", "1a", 0, 0, 0], ["Ni", "1c", 0.5, 0.5, 0.5], ["S", "2g", 0, 0.5, 0.2608]], "relaxed_in": "r²SCAN", "starting_structure": "a calculated one from the Alexandria database"}, "values": {"is_altermagnet": false, "largest_spin_moment_within_a_sphere_μB": 0.95}, "ground_state": {"method": "r²SCAN", "program": "dft", "energy_above_hull_meV_per_atom": 32, "magnetic_order": "antiferromagnetic"}, "notes_on_the_results": {"notes": ["In the calculated order, spins are opposed in all of the Ni–Ni pairs at 3.63 Å and in half at 5.11 Å. The real crystal's pattern can be another.", "It isn't an altermagnet, since a translation takes one spin's atoms to the other's, which makes the two spins' bands the same at every k-point. None of the orders that were searched is one.", "The remaining notes are on the crystal's structure and ground state.", "Another structure of this formula, one from Alexandria in space group Cmc2_1, lies 12 meV per atom below the crystal."]}}